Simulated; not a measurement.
{"formula": "Gd2OS2", "space_group": "P2_1/c", "property": "altermagnetism and spin splitting", "method": {"name": "r²SCAN", "program": "dft", "known_error": "Its classing of a given order agreed with a second analysis for all 137 antiferromagnets in our tests, so it is as sure as the calculated order and structure."}, "notes": ["These values belong to the calculated collinear order, which may well not be the real one, and another order would have others.", "The remaining notes are on the crystal's structure and ground state.", "The gap in r²SCAN is typically 20 to 30% too narrow, by our tests.", "r²SCAN can choose the wrong magnetic order, or give one to a crystal that really has none."], "caution": "Some of these results are doubtful; see the notes after them.", "structure": {"cell": {"a": 8.356, "b": 6.999, "c": 6.928, "beta": 99.21}, "sites": [["Gd", "4e", 0.0777, 0.1406, 0.3178], ["Gd", "4e", 0.3619, 0.5545, 0.2492], ["O", "4e", 0.117, 0.0871, 0.6492], ["S", "4e", 0.1784, 0.6384, 0.5704], ["S", "4e", 0.4227, 0.2237, 0.47]], "relaxed_in": "r²SCAN", "starting_structure": "a measured one from the Crystallography Open Database"}, "values": {"is_altermagnet": false, "largest_spin_moment_within_a_sphere_μB": 6.86, "best_other_order_less_best_altermagnet_meV_per_magnetic_atom": -0.2}, "ground_state": {"method": "r²SCAN", "program": "dft", "energy_above_hull_meV_per_atom": 4, "magnetic_order": "antiferromagnetic", "kind_of_order_is_decided_in_this_method": false}, "notes_on_the_results": {"notes": ["In the calculated order, spins are opposed in all of the Gd1–Gd1 pairs at 3.60 Å and in all of the Gd1–Gd2 pairs at 3.68 Å. An element's sites are numbered as they come in the structure. The real crystal's pattern can be another.", "It isn't an altermagnet, since a translation takes one spin's atoms to the other's, which makes the two spins' bands the same at every k-point. Of the orders that were searched, the best altermagnet lies within 0.5 meV per Gd of it, which is too close to rank. That compares the best order of each sort on the structure and k-points of the search's rougher runs, and so leaves out what each gains by relaxing.", "The remaining notes are on the crystal's structure and ground state.", "The magnetic order is undecided, since the lowest states are too close to rank with confidence."]}}